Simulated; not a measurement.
{"formula": "InAl3Sb4", "space_group": "P-43m", "property": "point defect", "of": {"defect": "Si on Al's site"}, "method": {"name": "HSE06 supercell at one k-point, with the atoms held where r²SCAN+rVV10 left them after a search in PBEsol, and corrected for its size", "program": "VASP 6.6.1, with our DFT code for the band gap and the permittivities, and pydefect 0.10.1 for the correction", "known_error": "Twenty donors' levels were 0.13 eV from measured ones on average, but the eight deeper than 0.1 eV were 0.3 off and the worst 1.2."}, "notes": ["Charges from +1 to −3 were calculated, in a supercell of 48 atoms whose images lie 10.8 Å apart. There, at one mean-value k-point, away from Γ, VASP relaxed 13 defect structures with PBEsol, and then, with r²SCAN+rVV10, the best at each charge that the defect held. A relaxation stops, often at its first step in the second functional, once it is predicted to gain under 4 meV more in the first or 8 meV in the second, and that gain is counted. One that runs out of steps may have up to 50 meV left. The size correction (after Kumagai and Oba) uses a static permittivity of 12.5.", "Only the nearest neighbours are listed, so longer bonds may be left out.", "The remaining notes are on the crystal's structure and ground state.", "Without spin–orbit coupling, a narrow gap in r²SCAN+rVV10 of a compound of Sb, Te, Hg or Tl can be too wide as well as too narrow.", "With spin–orbit coupling a gap in r²SCAN+rVV10 is usually too narrow, so it needn't be nearer the real one than the gap without."], "caution": "Some of these results are doubtful; see the notes after them.", "structure": {"cell": {"a": 6.245}, "sites": [["In", "1a", 0, 0, 0], ["Al", "3c", 0, 0.5, 0.5], ["Sb", "4e", 0.2582, 0.2582, 0.2582]], "relaxed_in": "r²SCAN+rVV10", "starting_structure": "an ordered model of a disordered alloy, made by putting other elements into a structure from the Materials Project or the Crystallography Open Database and relaxing it with the learned potential PET-OMat"}, "values": {"host_band_gap_eV": 1.51, "stable_charges": [1, 0], "transition_levels": [{"charges": "+1/0", "above_valence_band_eV": null, "below_conduction_band_eV": null}]}, "ground_state": {"method": "r²SCAN+rVV10", "program": "our DFT code", "energy_above_hull_meV_per_atom": 6, "magnetic_order": "none"}, "notes_on_the_results": {"notes": ["VASP then ran HSE06 on three of the defect's structures and on the perfect cell, with the atoms held. Those are the states that were stable in r²SCAN or might become so, and the hybrid hasn't tested any other charge. The valence-band top is the perfect cell's highest level, moved by r²SCAN's step from its k-point to the true top, and the gap of 1.5 eV is HSE06's by our DFT code. These values leave out spin–orbit coupling, which narrows the ground state's gap by 0.21 eV.", "A carrier is widely spread in the hybrid. In so small a cell its exchange with itself and the size correction then make its level too deep, so that isn't settled.", "As the Fermi level rises through the gap, the defect's charge goes from +1 to 0. (+1/0) isn't settled, and came out 1.46 eV above the valence-band top and 0.05 eV below the conduction-band bottom. No negative state was found to be stable in the gap (though the crossing (0/−1) lies only 0.12 eV inside the conduction band).", "Counting from the valence-band top, the study from r²SCAN+rVV10's energies, in the same gap, has (+1/−1) at 1.42 eV.", "At a charge of +1, it has 4 Sb at 2.63 Å, where Al had 4 Sb at 2.68 Å. At a charge of 0, with one unpaired electron and 51% of the atoms' spin on one Si and two Sb, it has 4 Sb at 2.67 Å, where Al had 4 Sb at 2.68 Å.", "At a charge of 0 a carrier has a wide orbital, which in so small a cell gains up to 0.09 eV too much by exchange with itself, so it may be bound that much less."]}, "run_times": {"this_property": ["Our DFT code, r²SCAN single point, 2 runs (8 atoms): 6 s (54 k-points) and 9 s (256 k-points) on 4 vCPUs (AMD EPYC).", "Our DFT code, r²SCAN single point with band energies, 3 runs (8 atoms): from 7 s (54 k-points, bands at 19 k-points) to 7 s (5×5×5 k-mesh, bands at 4 k-points) on 4 vCPUs (AMD EPYC), summing to 21 s.", "Our DFT code, HSE06 single point (8 atoms, 54 k-points): 21 s on 16 vCPUs (AMD EPYC).", "Our DFT code, r²SCAN DFPT Γ-point phonons, permittivity and Born charges with their ground state (8 atoms, 5×5×5 k-mesh, 7×7×7 k-mesh for the density and further k-points of its own for the field's response): 38 s on 16 vCPUs (AMD EPYC).", "pydefect, finite-size charge corrections, 16 runs: 2 to 3 s each on 4 vCPUs (AMD EPYC), summing to 34 s.", "Its runs, timed or not, include those on the perfect crystal, and the semilocal search for the defect's structures."]}}